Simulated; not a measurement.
{"material": "amorphous Dy₀.₆Al₀.₄O₁.₅ on monolayer WS₂", "family": "amorphous insulators on monolayer channels", "design": {"channel": "WS2", "host": "Dy", "guest": "Al", "share": 0.4, "nitrogen": 0}, "what": "one cell of amorphous Dy₀.₆Al₀.₄O₁.₅", "formula": "Al17Dy25O63", "method": "Quenched from the melt with the learned potential PET-MAD, which also gave the vibrations, and relaxed with its cell in r²SCAN (our DFT code). The gap with vibrations is from one snapshot, so its difference from the gap at rest is noisy. A gap is at Γ. It passes over one filled level for every 20 anions, and up to as many empty ones that are spread over fewer than ten atoms. The optical permittivity is from r²SCAN in VASP.", "check_against_measurements": {"summary": "This method failed its check, against 20 barriers for holes by photoemission on MoS₂ and WS₂ of one or more layers. A change of insulator was 1.31 eV off (root mean square), where 0.5 was allowed and predicting no change gives 1.28. The values were 1.0 eV off, and the worst, one each of TiO₂ and ZnO, 2.5 eV. Three changes of channel on silica were 0.95 eV off, against 0.57. Six conduction edges by internal photoemission were from 0.4 eV too low to 1.4 eV too high. These figures are from before hydrogen was tethered to the anions in the melt. The channel's gap, which the barrier for electrons subtracts, is unchecked, as are the density, the permittivity and the bonds.", "properties": {}}, "known_limit": "Where our DFT code holds a lanthanide's 4f shell in the core, it uses pslibrary's PAW files with an added f projector. That projector was set by agreement with VASP, so a repeat in VASP isn't wholly independent.", "caveats": ["The learned potential treated Dy as Y. DFT has Dy with its 4f shell in the core, so the edges leave out any 4f levels.", "By our own rule, a cell is partly crystallised if its cations' strongest Bragg peak is over half a perfect crystal's. Glassy ones have 0.15 to 0.4 of it, and some lie between.", "The hybrid's gaps of these glasses can miss those of real films by about 2 eV either way. Silica's is 9.9 eV against a measured 8.9 (Afanas'ev and Stesmans, 2000)."], "quench_ps": 14.1, "partly_crystallised": false, "density_g_cm3": 6.423, "optical_permittivity_zz": 3.377, "gap_ev": {"r2scan": 4.24, "hse06": 5.246, "dielectric_dependent_pbe0": 6.409, "dielectric_dependent_pbe0_with_vibrations": 6.207}, "cations": {"Al": {"anions_around": 4.059, "median_bond_angstrom": 1.771}, "Dy": {"anions_around": 6.48, "median_bond_angstrom": 2.299}}, "largest_force_left_ev_angstrom": 0.023, "structure_from_learned_potential": {"lattice_angstrom": [[11.295, 0.0, 0.0], [0.0, 11.295, 0.0], [0.0, 0.0, 11.295]], "sites_fractional": [["Dy", 0.0502, 0.955, 0.0249], ["O", 0.145, 0.0901, 0.4079], ["Dy", 0.4878, 0.3325, 0.1756], ["Dy", 0.1069, 0.6691, 0.0079], ["Al", 0.2393, 0.8602, 0.8588], ["Dy", 0.4516, 0.5043, 0.3933], ["O", 0.2149, 0.3456, 0.5023], ["Dy", 0.1668, 0.1803, 0.8396], ["Dy", 0.1625, 0.8247, 0.3081], ["O", 0.0213, 0.5114, 0.0886], ["Dy", 0.9437, 0.7636, 0.7574], ["O", 0.7817, 0.1695, 0.8494], ["O", 0.6057, 0.2231, 0.0636], ["O", 0.4794, 0.3057, 0.3735], ["O", 0.6135, 0.6382, 0.6842], ["O", 0.4714, 0.6756, 0.2972], ["O", 0.483, 0.0013, 0.9321], ["Al", 0.3249, 0.4412, 0.9038], ["O", 0.3383, 0.4633, 0.2403], ["O", 0.5589, 0.9214, 0.6838], ["Dy", 0.6091, 0.8163, 0.2524], ["Dy", 0.7159, 0.0377, 0.7061], ["O", 0.9159, 0.0045, 0.4183], ["Al", 0.9139, 0.892, 0.3073], ["Al", 0.4039, 0.7762, 0.4117], ["O", 0.2821, 0.5776, 0.9625], ["Dy", 0.6276, 0.2879, 0.8835], ["O", 0.7167, 0.9013, 0.0138], ["O", 0.7757, 0.913, 0.2508], ["O", 0.0614, 0.5307, 0.4087], ["O", 0.0103, 0.4317, 0.633], ["O", 0.4741, 0.4454, 0.8473], ["Dy", 0.9002, 0.4754, 0.9464], ["O", 0.9514, 0.7904, 0.0677], ["Al", 0.2956, 0.3449, 0.6391], ["O", 0.9036, 0.124, 0.0886], ["Dy", 0.2976, 0.2009, 0.3811], ["Dy", 0.7146, 0.0772, 0.1479], ["Al", 0.9101, 0.1645, 0.939], ["O", 0.5314, 0.8633, 0.4313], ["O", 0.7186, 0.3516, 0.5397], ["O", 0.2598, 0.812, 0.4754], ["Al", 0.1079, 0.5231, 0.718], ["Al", 0.9459, 0.6342, 0.4492], ["O", 0.8067, 0.6676, 0.9105], ["Al", 0.6288, 0.7909, 0.7249], ["O", 0.4993, 0.8248, 0.0931], ["O", 0.7261, 0.4521, 0.0287], ["Al", 0.659, 0.5398, 0.1417], ["O", 0.3253, 0.2124, 0.7085], ["O", 0.7213, 0.6813, 0.1462], ["O", 0.2366, 0.4323, 0.7617], ["O", 0.4267, 0.4194, 0.591], ["Dy", 0.6254, 0.5739, 0.8925], ["Dy", 0.0489, 0.0415, 0.5675], ["O", 0.8553, 0.123, 0.5967], ["O", 0.4192, 0.653, 0.5146], ["O", 0.2468, 0.0087, 0.8178], ["Dy", 0.5445, 0.2554, 0.5539], ["Dy", 0.7625, 0.5336, 0.6162], ["Dy", 0.0056, 0.1508, 0.2776], ["O", 0.2608, 0.8402, 0.0162], ["O", 0.9782, 0.299, 0.8926], ["O", 0.001, 0.0596, 0.8736], ["Dy", 0.7851, 0.3755, 0.363], ["Al", 0.5692, 0.8767, 0.965], ["O", 0.3124, 0.7939, 0.7355], ["O", 0.1909, 0.0937, 0.0466], ["O", 0.0726, 0.1973, 0.6741], ["O", 0.5544, 0.0216, 0.2554], ["O", 0.0372, 0.9535, 0.2268], ["Dy", 0.1414, 0.4834, 0.2346], ["O", 0.7736, 0.8519, 0.7274], ["Al", 0.2361, 0.2275, 0.1057], ["Al", 0.5316, 0.0162, 0.4143], ["O", 0.629, 0.4534, 0.267], ["Al", 0.8027, 0.7651, 0.0377], ["O", 0.9736, 0.7635, 0.3686], ["Al", 0.2051, 0.7774, 0.6162], ["O", 0.7584, 0.4281, 0.7876], ["O", 0.7917, 0.1787, 0.312], ["O", 0.9156, 0.6539, 0.603], ["Dy", 0.9023, 0.2798, 0.7024], ["O", 0.5731, 0.175, 0.7323], ["O", 0.0755, 0.8616, 0.6334], ["Dy", 0.3764, 0.9857, 0.1126], ["O", 0.5641, 0.7583, 0.8661], ["O", 0.1922, 0.623, 0.6375], ["O", 0.9689, 0.3037, 0.4106], ["O", 0.8142, 0.5536, 0.4238], ["Dy", 0.3754, 0.671, 0.1211], ["O", 0.342, 0.8699, 0.2683], ["O", 0.5213, 0.5471, 0.0684], ["Al", 0.0659, 0.3948, 0.4902], ["O", 0.4221, 0.0984, 0.4913], ["O", 0.1877, 0.6703, 0.1942], ["Al", 0.798, 0.1005, 0.4491], ["O", 0.2827, 0.3151, 0.9853], ["O", 0.6532, 0.079, 0.4958], ["O", 0.09, 0.8173, 0.8744], ["Dy", 0.4197, 0.0399, 0.7406], ["O", 0.1426, 0.2808, 0.2179], ["O", 0.0281, 0.5819, 0.8351], ["Dy", 0.3972, 0.6019, 0.6881], ["O", 0.3593, 0.1807, 0.1899]]}, "structure_after_r2scan": {"lattice_angstrom": [[11.365, 0.15, 0.006], [0.15, 11.315, 0.071], [0.006, 0.071, 11.119]], "sites_fractional": [["Dy", 0.054, 0.9538, 0.0211], ["O", 0.1476, 0.0815, 0.406], ["Dy", 0.4788, 0.3311, 0.172], ["Dy", 0.105, 0.6686, 0.0092], ["Al", 0.2387, 0.8595, 0.8563], ["Dy", 0.4576, 0.5023, 0.3918], ["O", 0.216, 0.3425, 0.5045], ["Dy", 0.1618, 0.1786, 0.835], ["Dy", 0.1638, 0.8272, 0.3117], ["O", 0.0239, 0.5103, 0.0893], ["Dy", 0.9427, 0.7611, 0.7565], ["O", 0.7807, 0.1743, 0.8484], ["O", 0.6038, 0.225, 0.0624], ["O", 0.4735, 0.3006, 0.3708], ["O", 0.6125, 0.6418, 0.6817], ["O", 0.4806, 0.6743, 0.2967], ["O", 0.4767, 0.0029, 0.9318], ["Al", 0.3291, 0.4476, 0.9086], ["O", 0.3414, 0.4733, 0.2401], ["O", 0.5602, 0.9269, 0.6827], ["Dy", 0.6099, 0.8172, 0.2517], ["Dy", 0.7165, 0.0386, 0.71], ["O", 0.9193, 0.0034, 0.4164], ["Al", 0.9157, 0.8907, 0.3043], ["Al", 0.4069, 0.7746, 0.4115], ["O", 0.2826, 0.5848, 0.9633], ["Dy", 0.6261, 0.2925, 0.8812], ["O", 0.7123, 0.9025, 0.0148], ["O", 0.7758, 0.9125, 0.2536], ["O", 0.0595, 0.5237, 0.4094], ["O", 0.0118, 0.4305, 0.637], ["O", 0.475, 0.4528, 0.8447], ["Dy", 0.9018, 0.4754, 0.9463], ["O", 0.948, 0.7944, 0.0637], ["Al", 0.2978, 0.3477, 0.642], ["O", 0.9021, 0.1236, 0.0891], ["Dy", 0.2967, 0.1957, 0.3862], ["Dy", 0.7136, 0.0781, 0.1487], ["Al", 0.9088, 0.1648, 0.9378], ["O", 0.5325, 0.8595, 0.4349], ["O", 0.7165, 0.3542, 0.5371], ["O", 0.2637, 0.8135, 0.4781], ["Al", 0.1083, 0.5226, 0.7181], ["Al", 0.9458, 0.6311, 0.4464], ["O", 0.8082, 0.6666, 0.9095], ["Al", 0.6286, 0.7936, 0.7215], ["O", 0.4974, 0.826, 0.0924], ["O", 0.7293, 0.454, 0.0319], ["Al", 0.6555, 0.5395, 0.1442], ["O", 0.3216, 0.2153, 0.7154], ["O", 0.7195, 0.6796, 0.1448], ["O", 0.2382, 0.4333, 0.7673], ["O", 0.4276, 0.4164, 0.5914], ["Dy", 0.6287, 0.5766, 0.8928], ["Dy", 0.0476, 0.0377, 0.5679], ["O", 0.854, 0.1202, 0.5974], ["O", 0.4198, 0.6491, 0.5134], ["O", 0.242, 0.0059, 0.8054], ["Dy", 0.5473, 0.2555, 0.5503], ["Dy", 0.7601, 0.5371, 0.6127], ["Dy", 0.0069, 0.1495, 0.2757], ["O", 0.2557, 0.8512, 0.018], ["O", 0.9774, 0.2972, 0.8902], ["O", 0.9972, 0.0588, 0.8679], ["Dy", 0.7874, 0.3753, 0.3601], ["Al", 0.5671, 0.879, 0.9638], ["O", 0.3114, 0.7851, 0.737], ["O", 0.1845, 0.1061, 0.0399], ["O", 0.0697, 0.1969, 0.6674], ["O", 0.5538, 0.0203, 0.2585], ["O", 0.0375, 0.9534, 0.2238], ["Dy", 0.1462, 0.4853, 0.2374], ["O", 0.7726, 0.8512, 0.7253], ["Al", 0.2364, 0.2306, 0.1083], ["Al", 0.5341, 0.0123, 0.4208], ["O", 0.6242, 0.4492, 0.2688], ["Al", 0.8014, 0.7649, 0.0366], ["O", 0.9766, 0.7607, 0.3665], ["Al", 0.2042, 0.7735, 0.6166], ["O", 0.7582, 0.4314, 0.7863], ["O", 0.7921, 0.1789, 0.3105], ["O", 0.9128, 0.6517, 0.6015], ["Dy", 0.8991, 0.2802, 0.6976], ["O", 0.5711, 0.1774, 0.7336], ["O", 0.0723, 0.8557, 0.6305], ["Dy", 0.3747, 0.9856, 0.1127], ["O", 0.5667, 0.7612, 0.8655], ["O", 0.192, 0.6197, 0.6346], ["O", 0.9676, 0.2968, 0.4182], ["O", 0.8158, 0.5532, 0.4182], ["Dy", 0.375, 0.6741, 0.1251], ["O", 0.344, 0.8622, 0.2676], ["O", 0.5213, 0.5498, 0.0659], ["Al", 0.0656, 0.3876, 0.4936], ["O", 0.425, 0.0959, 0.5005], ["O", 0.1859, 0.6731, 0.1962], ["Al", 0.7992, 0.0976, 0.448], ["O", 0.3028, 0.3271, 0.0048], ["O", 0.6558, 0.0769, 0.4965], ["O", 0.0917, 0.8158, 0.8718], ["Dy", 0.4187, 0.0445, 0.7374], ["O", 0.1445, 0.2824, 0.2244], ["O", 0.0285, 0.583, 0.8363], ["Dy", 0.3987, 0.6003, 0.6907], ["O", 0.3564, 0.1749, 0.1939]]}, "run_times": ["r²SCAN and HSE06 on the channel in our DFT code, 2 runs (3 to 12 atoms): 22 to 28 s each on 16 vCPUs (AMD EPYC, Intel Xeon).", "melt, quench and vibrations of the glass with PET-MAD, 6 runs (105 atoms): 849 to 992 s each on 4 vCPUs (Intel Xeon).", "r²SCAN relaxation of the glass in our DFT code, 6 runs (105 atoms): 105 to 225 s each on 16 vCPUs (AMD EPYC).", "levels of the glass in our DFT code, once with HSE06 and twice with dielectric-dependent PBE0, 6 runs (105 atoms): 198 to 584 s each on 16 vCPUs (AMD EPYC, Intel Xeon).", "melt and quench of the film with PET-MAD, 16 runs (132 atoms): 910 to 2,129 s each on 4 vCPUs (AMD EPYC, Intel Xeon).", "relaxation of the sheet on the film with PET-MAD and D3, 16 runs (168 atoms): 279 to 630 s each on 4 vCPUs (AMD EPYC, Intel Xeon).", "r²SCAN+rVV10 relaxation of the stack in our DFT code, 16 runs (168 atoms): 64 to 217 s each on 16 vCPUs (AMD EPYC, Intel Xeon)."]}